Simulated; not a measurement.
{"formula": "ZnSbF5", "space_group": "Cc", "property": "effective masses", "method": {"name": "r²SCAN without spin–orbit coupling or phonons, as the bare bands' conductivity masses, averaged over each edge's carriers at 300 K", "program": "The DFT code and BoltzTraP2 26.3.1", "known_error": "We have no test on bands as narrow as its holes', whose masses depend strongly on the functional, and whose real carriers often hop as small polarons, while in our tests the electrons' masses of 12 semiconductors were 8% off HSE06's."}, "notes": ["A carrier's mass is the harmonic mean over directions.", "The distance to the next band is the least at one k-point, among the states within 0.1 eV of the edge.", "Spin–orbit coupling on its heavy atoms can change the masses markedly.", "Coordinates of k are in the reciprocal axes of the conventional cell.", "The remaining notes are on the crystal's structure and ground state.", "The gap of a halide in r²SCAN is typically 25 to 35% too narrow, by our tests."], "caution": "The crystal's structure or ground state is in some doubt; see the notes after the results.", "values": {"electron_mass_mₑ": 0.82, "electron_masses_by_direction_mₑ": {"along b": 0.54, "at 12° from the normal to the bc plane": 0.95, "at 12° from c": 1.4}, "electron_density_of_states_mass_mₑ": 1.4, "effective_density_of_conduction_states_at_300_K_per_cm3": 4e+19, "conduction_bottom_at": "zone-boundary point k = (0.5, 0.5, −0.5)", "distance_to_the_next_conduction_band_eV": 0.92, "hole_mass_mₑ": 3.0, "hole_masses_by_direction_mₑ": {"at 6° from [10−1]": 1.6, "at 3° from [101]": 5.2, "along b": 6.4}, "hole_density_of_states_mass_mₑ": 4.1, "effective_density_of_valence_states_at_300_K_per_cm3": 2.1e+20, "valence_top_at": "zone-boundary point k = (1, 0, 0)", "distance_to_the_next_valence_band_eV": 0.06}, "structure": {"cell": {"a": 8.797, "b": 5.647, "c": 9.229, "beta": 114.61}, "sites": [["Zn", "4a", 0, 0.238, 0], ["Sb", "4a", 0.2246, 0.2395, 0.7405], ["F", "4a", 0.1389, 0.4099, 0.1988], ["F", "4a", 0.2017, 0.2023, 0.9589], ["F", "4a", 0.3355, 0.3173, 0.5858], ["F", "4a", 0.4047, 0.0273, 0.3334], ["F", "4a", 0.4235, 0.42, 0.8849]], "relaxed_in": "r²SCAN", "starting_structure": "a calculated one from the Alexandria database"}, "ground_state": {"method": "r²SCAN", "program": "dft", "energy_above_hull_meV_per_atom": 74, "magnetic_order": "none"}, "notes_on_the_results": {"notes": ["The remaining notes are on the crystal's structure and ground state.", "Another structure of this formula, one from the Materials Project in space group P2_1/c, lies 39 meV per atom below the crystal."]}, "run_times": {"this_property": ["r²SCAN single point with band energies, 5 runs (14 atoms, 48 k-points): from 25 s (bands at 272 k-points) to 68 s (bands at 320 k-points) on 16 vCPUs (Intel Xeon), summing to 3.7 min.", "BoltzTraP2, band interpolation and Boltzmann transport (14 atoms, 3 bands, 614 irreducible k-points): 8 s on 4 vCPUs (AMD EPYC).", "Together these used 60 vCPU-minutes."]}}